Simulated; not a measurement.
{"formula": "V2WMo5", "space_group": "I4/mmm", "property": "electric field gradients and quadrupole couplings", "method": {"name": "r²SCAN", "program": "dft", "known_error": "In our tests on 74 crystals, 83 quadrupole couplings of various elements lay typically 10% from the measured ones, and within 25% four times in five, though small ones can be far off."}, "notes": ["The gradients are for atoms at rest. Vzz is the tensor's principal value of largest size. A coupling is the size of eQVzz/h, for the isotope's tabulated quadrupole moment Q (Stone, IAEA, INDC(NDS)-0833, 2021). A site's number counts its element's sites in the structure's order.", "Spin–orbit coupling is left out, which can move the gradients at and beside W. In our tests it moved some heavy elements' by next to nothing, and Bi's in Bi₂Se₃ by over half.", "We haven't compared a gradient at W with measurement, so the known error doesn't cover it."], "caution": "Some of these results are doubtful; see the notes after them.", "structure": {"cell": {"a": 6.218, "c": 6.229}, "sites": [["V", "4c", 0, 0.5, 0], ["W", "2a", 0, 0, 0], ["Mo", "2b", 0, 0, 0.5], ["Mo", "8f", 0.25, 0.25, 0.25]], "relaxed_in": "r²SCAN", "starting_structure": "a calculated one from the Alexandria database"}, "values": {"sites": {"V": {"Vzz_1e21_V_per_m2": 0.09, "asymmetry": 0.27, "Vzz_axis": "at right angles to c", "isotope": "51V", "quadrupole_coupling_size_MHz": 0.11, "highest_NQR_line_MHz": 0.023}, "W": {"Vzz_1e21_V_per_m2": 1.25, "asymmetry": 0.0}, "Mo1": {"Vzz_1e21_V_per_m2": null}, "Mo2": {"Vzz_1e21_V_per_m2": -1.92, "asymmetry": 0.15, "isotope": "95Mo", "quadrupole_coupling_size_MHz": 1.02, "highest_NQR_line_MHz": 0.304}}}, "ground_state": {"method": "r²SCAN", "program": "dft", "energy_above_hull_meV_per_atom": 5, "magnetic_order": "none"}, "notes_on_the_results": {"notes": ["In 10²¹ V/m², Vzz comes out as +0.04 (asymmetry 0.00) at Mo1. That isn't given as a value, since it changes much with the k-points.", "At V, a coarser mesh of k-points changes the gradient by 23%.", "By Löwdin's projections, V's d orbitals hold 3.86 electrons, and dxy + dx²−y² − (dxz + dyz)/2 − dz² is −0.02, with z along the axis of Vzz. These counts move charge from anions to cations, so they compare only between sites with like neighbours, and to about 0.03 electron. A positive imbalance makes Vzz more positive, but uneven p orbitals, which aren't counted, often outweigh it.", "At W and Mo2, a coarser mesh of k-points may change the gradient by up to a quarter, or by 0.04 × 10²¹ V/m² where it is small."]}, "run_times": {"this_property": ["r²SCAN single point with electric field gradients (8 atoms, 15×15×15 k-mesh): 14 s on 16 vCPUs (AMD EPYC).", "r²SCAN single point with electric field gradients (8 atoms, 1,536 k-points): 22 s on 4 vCPUs (AMD EPYC).", "r²SCAN single point (8 atoms, 9×9×9 k-mesh): 18 s on 4 vCPUs (AMD EPYC).", "Together these used 6.4 vCPU-minutes."]}}